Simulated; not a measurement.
{"formula": "Ca8Cu2Zn", "space_group": "Cm", "property": "Bader charges", "method": {"name": "r²SCAN, with Bader's analysis of the density", "program": "our DFT code", "known_error": "In our tests on over 100 crystals, our DFT code's and VASP's mean charges of an element differed by 0.01 e in the median, and by about 0.3 e at most, in perchlorates, where our DFT code's match a calculation with all the electrons."}, "notes": ["Sites are numbered by element in the order of the structure's list, and are given only where an element's atoms differ by 0.05 e or more.", "A Bader charge is not an oxidation state: in a salt it's usually smaller, and in an alloy it also counts how the atoms share the space.", "Our own script averages the atoms' charges, and gives any maximum of the density on a bond between two like atoms of a non-metal or metalloid to those atoms.", "Electrons between the atoms, as in an electride, count as an atom's unless the density has a maximum there."], "values": {"mean_charges_e": {"Ca": 1.04, "Cu": -2.86, "Zn": -2.57}, "charges_of_unlike_sites_e": {"Ca1": 1.17, "Ca2": 1.16, "Ca3": 1.13, "Ca4": 0.89, "Ca5": 0.97}, "mean_basin_volumes_Å3": {"Ca": 22.4, "Cu": 57.5, "Zn": 61.1}}, "structure": {"cell": {"a": 9.11, "b": 13.352, "c": 6.069, "beta": 105.79}, "sites": [["Ca", "2a", 0, 0, 0], ["Ca", "2a", 0.2648, 0, 0.6192], ["Ca", "4b", 0.1286, 0.2711, 0.8045], ["Ca", "4b", 0.3314, 0.3687, 0.395], ["Ca", "4b", 0.4292, 0.1323, 0.2064], ["Cu", "4b", 0.133, 0.1862, 0.3134], ["Zn", "2a", 0.6322, 0, 0.9461]], "relaxed_in": "r²SCAN", "starting_structure": "a calculated one from the Alexandria database"}, "ground_state": {"method": "r²SCAN", "program": "our DFT code", "energy_above_hull_meV_per_atom": 93, "magnetic_order": "none"}, "run_times": {"this_property": ["Our DFT code, r²SCAN single point with Bader charges (11 atoms, 288 k-points): 24 s on 16 vCPUs (AMD EPYC)."]}}